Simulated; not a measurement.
{"series": "Ir adatoms on monolayer WSe₂, under strain", "what_changes": "the biaxial strain", "about": "These values are gathered from the members' own records, and the series may have further members that aren't given here. A pair of members is compared in the methods that have both. The methods disagree on it if two put it in opposite orders, each by more than any stated margin, and it's otherwise too close to tell if one is within that margin. Signs are counted likewise. A percentage is null where the mean size is within the margin. Agreement between methods doesn't show that they're right.", "quantities": [{"quantity": "barrier for hopping, in the easiest direction, in eV", "methods_and_checks": ["Plane-wave PAW in the DFT code. Sites and paths were searched on a learned potential that was corrected to each member's first method, and were converged in every semilocal one, while any hybrid's values are single points. A barrier for hopping is the highest saddle on the lowest route that was found from the adatom's lowest site to a copy of it, less that site's energy. On flat faces, mostly of metals, r²SCAN+rVV10's barriers have a median error of 26% against 87 measurements, which misses our mark of 20%. Only 9 of them weren't on metals."], "members": [{"member": "no strain", "r²SCAN+rVV10": 1.093, "rev-vdW-DF2": 1.118, "PBEsol": 1.224, "HSE06": 0.94}, {"member": "3% of biaxial tension", "r²SCAN+rVV10": 1.277, "rev-vdW-DF2": 1.29, "PBEsol": 1.605, "HSE06": 1.118}], "agreement": {"margin": 0.02, "all methods": {"on_each_member's_sign": {"agree": 2, "disagree": 0}, "on_each_pair's_order": {"agree": 1, "disagree": 0}}, "rev-vdW-DF2 against r²SCAN+rVV10": {"on_each_member's_sign": {"agree": 2, "disagree": 0}, "on_each_pair's_order": {"agree": 1, "disagree": 0}, "mean_difference": 0.019, "mean_absolute_difference_as_percent_of_the_mean_size": 1.6, "mean_absolute_difference_in_changes_between_members_as_percent_of_their_mean_size": 6.5}, "PBEsol against r²SCAN+rVV10": {"on_each_member's_sign": {"agree": 2, "disagree": 0}, "on_each_pair's_order": {"agree": 1, "disagree": 0}, "mean_difference": 0.23, "mean_absolute_difference_as_percent_of_the_mean_size": 19.4, "mean_absolute_difference_in_changes_between_members_as_percent_of_their_mean_size": 107.1}, "HSE06 against r²SCAN+rVV10": {"on_each_member's_sign": {"agree": 2, "disagree": 0}, "on_each_pair's_order": {"agree": 1, "disagree": 0}, "mean_difference": -0.156, "mean_absolute_difference_as_percent_of_the_mean_size": 13.2, "mean_absolute_difference_in_changes_between_members_as_percent_of_their_mean_size": 3.3}}}, {"quantity": "adsorption energy, in eV", "methods_and_checks": ["Plane-wave PAW in the DFT code. Sites and paths were searched on a learned potential that was corrected to each member's first method, and were converged in every semilocal one, while any hybrid's values are single points. An adsorption energy is from the clean slab and the free atom, and is negative where the atom binds. Against 26 measured adsorption energies of metal atoms, nearly all on metals, r²SCAN+rVV10's median error is 26% (0.53 eV; always guessing the measured median gives 15%), and it binds too strongly in 21. That misses our mark of 10%."], "members": [{"member": "no strain", "r²SCAN+rVV10": -2.538, "rev-vdW-DF2": -2.837, "PBEsol": -3.452, "HSE06+D3(BJ)": -2.549}, {"member": "1.5% of biaxial tension", "note": "Its own record lists a doubt, and the adatom is only metastable on the surface. A rearranged structure has an adsorption energy of -3.83 eV in r²SCAN+rVV10.", "r²SCAN+rVV10": -2.65, "rev-vdW-DF2": -2.938, "PBEsol": -3.548, "HSE06+D3(BJ)": -2.648}, {"member": "3% of biaxial tension", "r²SCAN+rVV10": -2.762, "rev-vdW-DF2": -3.044, "PBEsol": -3.649, "HSE06+D3(BJ)": -2.744}], "agreement": {"margin": 0.02, "all methods": {"on_each_member's_sign": {"agree": 3, "disagree": 0}, "on_each_pair's_order": {"agree": 3, "disagree": 0}}, "rev-vdW-DF2 against r²SCAN+rVV10": {"on_each_member's_sign": {"agree": 3, "disagree": 0}, "on_each_pair's_order": {"agree": 3, "disagree": 0}, "mean_difference": -0.29, "mean_absolute_difference_as_percent_of_the_mean_size": 10.9, "mean_absolute_difference_in_changes_between_members_as_percent_of_their_mean_size": 7.6}, "PBEsol against r²SCAN+rVV10": {"on_each_member's_sign": {"agree": 3, "disagree": 0}, "on_each_pair's_order": {"agree": 3, "disagree": 0}, "mean_difference": -0.9, "mean_absolute_difference_as_percent_of_the_mean_size": 33.9, "mean_absolute_difference_in_changes_between_members_as_percent_of_their_mean_size": 12.1}, "HSE06+D3(BJ) against r²SCAN+rVV10": {"on_each_member's_sign": {"agree": 3, "disagree": 0}, "on_each_pair's_order": {"agree": 3, "disagree": 0}, "mean_difference": 0.003, "mean_absolute_difference_as_percent_of_the_mean_size": 0.4, "mean_absolute_difference_in_changes_between_members_as_percent_of_their_mean_size": 12.9}}}]}